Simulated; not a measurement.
{"formula": "Ag2W2O7", "space_group": "P-1", "property": "point defect", "of": {"defect": "S on O's site", "site": ["O", "2i", 0.1654, 0.5052, 0.6983]}, "method": {"name": "HSE06 supercell at one k-point, with the atoms held where r²SCAN left them after a search in PBEsol, and corrected for its size", "program": "VASP 6.6.1, with our DFT code for the band gap and the permittivities, and pydefect 0.10.1 for the correction", "known_error": "This sort of defect wasn't checked systematically, but donors' levels deeper than 0.1 eV were 0.3 eV from measured ones on average, and anion vacancies' 0.5 eV; it binds localised holes less deeply than our study in r²SCAN, by up to 2 eV in the widest gaps."}, "notes": ["An electron that might trap itself beside it wasn't sought. Only the nearest neighbours are listed, so longer bonds may be left out.", "In such a compound of W, HSE06's gap may be too wide as well as too narrow, and the levels' depths err with it.", "The remaining notes are on the crystal's structure and ground state.", "r²SCAN puts Cu's and Ag's filled d levels too high, so such a compound's gap is typically 0.8 to 1.5 eV too narrow, and can close."], "caution": "Some of these results are doubtful; see the notes after them.", "values": {"host_band_gap_eV": 2.86, "stable_charges": [2, 0], "further_charges_may_be_stable": true, "transition_levels": [{"charges": "+2/0", "above_valence_band_eV": 0.48, "below_conduction_band_eV": 2.38}]}, "structure": {"cell": {"a": 6.014, "b": 7.084, "c": 7.605, "alpha": 72.55, "beta": 85.53, "gamma": 76.52}, "sites": [["Ag", "2i", 0.2212, 0.2132, 0.2452], ["Ag", "2i", 0.2237, 0.835, 0.539], ["W", "2i", 0.2321, 0.2465, 0.7239], ["W", "2i", 0.2254, 0.7906, 0.046], ["O", "2i", 0.0733, 0.7865, 0.2954], ["O", "2i", 0.1075, 0.1426, 1.0018], ["O", "2i", 0.1654, 0.5052, 0.6983], ["O", "2i", 0.2771, 0.5361, 0.0686], ["O", "2i", 0.2987, 0.9016, 0.8046], ["O", "2i", 0.3424, 0.2271, 0.5051], ["O", "2i", 0.482, 0.816, 0.1536]], "relaxed_in": "r²SCAN", "starting_structure": "a measured one from the Crystallography Open Database"}, "ground_state": {"method": "r²SCAN", "program": "our DFT code", "energy_above_hull_meV_per_atom": 0, "magnetic_order": "none"}, "notes_on_the_results": {"notes": ["Charges from +2 to −2 were calculated, in a supercell of 88 atoms whose images lie 10.1 Å apart. There, at one mean-value k-point, away from Γ, VASP relaxed 17 defect structures with PBEsol, and then, with r²SCAN, the best at each charge that the defect held. A relaxation stops, often at its first step in the second functional, once it is predicted to gain under 4 meV more in the first or 8 meV in the second, and that gain is counted. One that runs out of steps may have up to 50 meV left. The size correction (after Kumagai and Oba) uses a static permittivity of 10 to 21 by axis. Of three sites it is on the one that is lowest at a charge of 0, by 0.03 and 0.48 eV in PBEsol. Its other charges were started only there, and on another site its levels may differ. Of the seven sites that O has, only three were calculated.", "VASP then ran HSE06 on three of the defect's structures and on the perfect cell, with the atoms held. Those are the states that were stable in r²SCAN or might become so, and the hybrid hasn't tested any other charge. The valence-band top is the perfect cell's highest level, moved by r²SCAN's step from its k-point to the true top, and the gap of 2.9 eV is HSE06's by our DFT code. These values leave out spin–orbit coupling, which narrows the ground state's gap by 0.03 eV.", "As the Fermi level rises through the gap, the defect's charge goes from +2 to 0. (+2/0) lies 0.48 eV above the valence-band top and 2.38 eV below the conduction-band bottom. It takes more than one electron at once, but there the charge +1 lies 0.04 eV higher, so near that a negative U isn't shown. No negative state was found to be stable in the gap.", "Counting from the valence-band top, the study from r²SCAN's energies, in the same gap, has (+2/+1) at 0.37 eV; (+1/0) at 0.44 eV. That study's energy at a charge of +1 isn't plain r²SCAN's, whose self-interaction tends to spread a carrier. The trapped hole's energy is taken from its orbital, as calculated in the same structure without that carrier.", "At a charge of 0, it has 1 W at 2.16 Å and 2 Ag at 2.46 to 2.57 Å, where O had 1 W at 1.74 Å and 1 Ag at 2.38 Å, and lies 0.3 Å off the site. At a charge of +2, it has 1 O at 1.79 Å, where O had 1 W at 1.74 Å (of which 1 W is now 2.31 Å away), and lies 0.8 Å off the site.", "At a charge of +2, HSE06 leaves a force of 1.0 eV/Å, net of any in the perfect cell, on an atom, so that state might gain up to some tenths of an eV by relaxing. With self-interaction taken out, the study in r²SCAN traps a hole 0.44 eV from the valence-band top, at a charge of +1. Methods can differ by half an eV or more on such a carrier, even on one structure.", "The remaining notes are on the crystal's structure and ground state.", "The crystal's relaxation moved far from the starting structure."]}, "run_times": {"this_property": ["Our DFT code, r²SCAN single point (22 atoms, 36 k-points): 13 s on 4 vCPUs (Intel Xeon 6975P-C).", "Our DFT code, HSE06 single point with band energies (22 atoms, 36 k-points, bands at 1 k-point): 2.8 min on 16 vCPUs (AMD EPYC).", "Our DFT code, r²SCAN single point with band energies (22 atoms, 72 k-points, bands at 4 k-points): 19 s on 4 vCPUs (AMD EPYC 9R45).", "Our DFT code, r²SCAN DFPT Γ-point phonons, permittivity and Born charges with their ground state (22 atoms, 60 k-points, further k-points of its own for the field's response): 10 s on one H100 GPU.", "pydefect, finite-size charge corrections, 22 runs: 2 to 11 s each on 4 vCPUs, summing to 82 s.", "Its runs, timed or not, include those on the perfect crystal, and the semilocal search for the defect's structures."]}}